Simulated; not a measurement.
{"formula": "SrBi2O4", "space_group": "R-3m", "property": "band gap", "method": {"name": "HSE06, without phonons or spin–orbit coupling, but for the values that name the coupling", "program": "dft", "known_error": "In our tests on 150 semiconductors to which it gave 1 to 4 eV, HSE06 missed the measured gap by 0.3 eV on average, and was up to about 1 eV too narrow in ionic ones."}, "notes": ["HSE06's band edges were sought on its k-mesh, at points where the ground state's bands lie at or near their edges, and where its own levels pointed to a narrower gap. So a place that symmetry doesn't fix is usually taken from those bands, and is only rough.", "The change that spin–orbit coupling makes to the gap is from HSE06 made self-consistent with it.", "In our tests on 16 gaps under 4 eV, HSE06 with the coupling was 0.2 eV narrower than measured on average, and it can be 1 eV narrower in an ionic crystal.", "Coordinates of k are in the reciprocal axes of the conventional cell."], "values": {"band_gap_eV": 3.19, "gap_type": "indirect", "valence_top_at": "near k = (0.33, 0.33, 0)", "conduction_bottom_at": "zone-boundary point k = (0.5, 0, 0.5)", "least_direct_gap_eV": 3.63, "least_direct_gap_at": "zone-boundary point k = (0.5, 0, 0.5)", "band_gap_with_spin_orbit_eV": 3.08, "least_direct_gap_with_spin_orbit_eV": 3.62}, "structure": {"cell": {"a": 3.966, "c": 29.431}, "sites": [["Sr", "3a", 0, 0, 0], ["Bi", "6c", 0, 0, 0.2275], ["O", "6c", 0, 0, 0.1041], ["O", "6c", 0, 0, 0.2957]], "relaxed_in": "r²SCAN+rVV10", "starting_structure": "a calculated one from the Alexandria database"}, "ground_state": {"method": "r²SCAN+rVV10", "program": "dft", "energy_above_hull_meV_per_atom": 72, "band_gap_eV": 2.57, "band_gap_with_spin_orbit_eV": 2.5, "magnetic_order": "none"}, "notes_on_the_results": {"notes": ["The remaining notes are on the crystal's structure and ground state.", "The crystal lies 72 meV per atom above another structure of this formula, one from the Materials Project in space group C2/m."]}, "run_times": {"this_property": ["HSE06 single point with band energies, 2 runs (7 atoms, bands at 2 k-points): 19 s (49 k-points) and 23 s (100 k-points) on 16 vCPUs (AMD EPYC).", "HSE06+SOC single point with band energies (7 atoms, 49 k-points, bands at 2 k-points): 46 s on 16 vCPUs (AMD EPYC).", "Together these used 23 vCPU-minutes."]}}